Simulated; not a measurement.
{"material": "CaHfO₃/La₀.₅Y₀.₅Al₀.₂₅Lu₀.₇₅O₃ on La₀.₅Y₀.₅Al₀.₂₅Lu₀.₇₅O₃(001)", "family": "junctions of perovskite oxides", "design": {"substrate": "La0.5Y0.5Al0.25Lu0.75O3", "face": "001", "first": "CaHfO3", "second": "La0.5Y0.5Al0.25Lu0.75O3"}, "junction": "CaHfO₃/La₀.₅Y₀.₅Al₀.₂₅Lu₀.₇₅O₃ on La₀.₅Y₀.₅Al₀.₂₅Lu₀.₇₅O₃(001)", "structure": "perovskite", "substrate": "La₀.₅Y₀.₅Al₀.₂₅Lu₀.₇₅O₃", "face": "(001)", "method": {"program": "dft", "version": "0.2.0 for most permittivities and relaxations of superlattices", "settings": "PAW at 520 eV. Each layer is relaxed in r²SCAN as a strained bulk crystal. Its band edges are those of a dielectric-dependent hybrid, which is PBE0 with its share of exact exchange set once to the inverse of the layer's electronic permittivity in r²SCAN. r²SCAN adds the shifts from a finer k-mesh and from spin–orbit coupling. The potentials at the atoms of an r²SCAN superlattice line up the two layers, whose middles are held while the interfaces relax, and the barriers are the mean of its two interfaces'."}, "check_against_measurements": {"summary": "The barrier for holes was compared with five measured junctions (Schafranek et al., 2011; Treske et al., 2015; Baniecki et al., 2017; Kim et al., 2019; Hoffmann et al., 2026), which are too few for a verdict. Two of the five are photoemission values that their authors think 0.3 and 0.4 eV too small, and two more junctions were left out since laboratories disagree. Its mean error was 0.58 eV in a value, more than the measured values' mean size of 0.34 eV, and 0.43 eV in a change between two junctions, which beats predicting no change (0.73 eV) only through one of the five. Two barriers calculated as 1.1 eV were measured as 0.16 and 0.30 eV, and one calculated as −0.54 eV as 0.15 eV. HSE06, which hadn't been chosen beforehand, did better on the same five, with 0.37 eV in a value and 0.16 eV in a change. The barrier for electrons did worse than predicting no change, with a mean error of 1.2 eV on six junctions, whose values were derived from valence offsets and gaps, or from tunnelling fits that their authors call underestimates (Kim et al., 2017 and 2019; Cho et al., 2021). Alloys and the gaps are unchecked.", "properties": {"barrier for holes": {"bar": "missed, with too few cases, an error in a change of 0.43 eV, against a bar of 0.35 and 0.73 for predicting no change, and an error in a value of 0.58 eV, against a bar of 0.17", "least_change_taken_as_resolved": "0.75 eV"}}, "failed": {"barrier for electrons": "an error in a change of 0.83 eV, against a bar of 0.13 and 0.27 for predicting no change"}}, "warnings": "An alloy is one small ordered cell, the interfaces are undoped, and the atoms don't vibrate. Whether a layer could be grown, or would relax its strain, separate or take another structure, is untested. Each bulk layer keeps a centre of inversion, so a ferroelectric is calculated unpolarised. The superlattice's free planes can polarise. In five junctions with a titanate, barring their moves in the plane changed the r²SCAN line-up by up to 0.05 eV. Relaxed in the DFT code's r²SCAN, eleven alloys' lattice constants lay from 0.1% below to 0.8% above the interpolated ones, so an alloy's strains can be out by that much. Two B cations in equal amounts are in rock-salt order, whose gap may be far from a random alloy's. The layers share an AO plane at one interface and a BO₂ plane at the other, and the barriers are the mean of the two. Those planes leave no charge even where the cations' valences differ, so any electron gas is left out.", "definitions": "The barrier for electrons is the second layer's conduction edge less the first's, and that for holes is the first's valence edge less the second's. Of the four methods, the last is the result, and the only one that the check against measurements speaks of. The substrate only sets the lattice in the plane. Strain is positive under tension, against a lattice that in an alloy is interpolated linearly between calculated ones.", "barriers_from_the_first_layer_into_the_second_eV": {"r²SCAN": {"electrons": 0.535, "holes": -1.035}, "HSE06": {"electrons": 0.627, "holes": -0.741}, "dielectric-dependent hybrid": {"electrons": 0.581, "holes": -0.802}, "that hybrid with spin–orbit coupling": {"electrons": 0.625, "holes": -0.974}}, "calculated_alignment": "staggered (type II)", "layers": [{"material": "CaHfO₃", "is_an_ordered_model_of_an_alloy": false, "strains_along_the_cell_vectors_in_the_plane_percent": [1.06, 1.06], "principal_strains_in_the_plane_percent": [1.06, 1.06], "strain_along_the_growth_percent": -0.62, "mean_bonds_A": {"Hf–O": 2.09}, "mean_B_O_B_angles_degrees": {"in the plane": 148.3, "across the plane": 144.9}, "electronic_permittivity_r2scan": 4.08, "share_of_exact_exchange": 0.245, "orbitals_of_the_edges_r2scan": {"valence": {"O 2p": 0.985, "Hf 5p": 0.006, "Hf 4f": 0.008}, "conduction": {"O 2p": 0.031, "Hf 5d": 0.968}}, "gap_eV": {"r²SCAN": 4.899, "HSE06": 6.004, "dielectric-dependent hybrid": 6.709, "that hybrid with spin–orbit coupling": 6.644}, "structure_before_relaxing_A": {"symbols": ["O", "O", "O", "O", "O", "O", "O", "O", "O", "O", "O", "O", "Hf", "Hf", "Hf", "Hf", "Ca", "Ca", "Ca", "Ca"], "cell": [[5.701, 0.0, 0.0], [0.0, 5.701, 0.0], [0.0, 0.0, 7.926521]], "positions": [[1.282725, 1.567775, -0.198177], [4.133225, 1.282725, 0.198177], [1.567775, 4.418275, -0.198177], [4.418275, 4.133225, 0.198177], [0.285029, 0.0, 1.98163], [2.565471, 2.8505, 1.98163], [1.282725, 1.567775, 4.161438], [4.133225, 1.282725, 3.765083], [1.567775, 4.418275, 4.161438], [4.418275, 4.133225, 3.765083], [-0.285029, 0.0, 5.944891], [3.135529, 2.8505, 5.944891], [0.0, 0.0, 0.0], [2.8505, 2.8505, 0.0], [0.0, 0.0, 3.963261], [2.8505, 2.8505, 3.963261], [2.8505, 0.0, 1.98163], [0.0, 2.8505, 1.98163], [2.8505, 0.0, 5.944891], [0.0, 2.8505, 5.944891]]}, "structure_after_relaxing_A": {"symbols": ["O", "O", "O", "O", "O", "O", "O", "O", "O", "O", "O", "O", "Hf", "Hf", "Hf", "Hf", "Ca", "Ca", "Ca", "Ca"], "cell": [[5.701, 0.0, 0.0], [0.0, 5.701, 0.0], [0.0, 0.0, 7.927415]], "positions": [[1.156168, 1.693558, 7.499366], [4.006668, 1.156942, 0.428048], [1.694332, 4.544058, 7.499366], [4.544832, 4.007442, 0.428048], [0.590092, 0.2133, 1.981854], [2.260408, 3.0638, 1.981854], [1.156168, 1.693558, 4.391756], [4.006668, 1.156942, 3.535659], [1.694332, 4.544058, 4.391756], [4.544832, 4.007442, 3.535659], [5.110908, -0.2133, 5.945561], [3.440592, 2.6372, 5.945561], [0.0, 0.0, 0.0], [2.8505, 2.8505, 0.0], [0.0, 0.0, 3.963707], [2.8505, 2.8505, 3.963707], [2.908077, -0.252028, 1.981854], [-0.057577, 2.598472, 1.981854], [2.792923, 0.252028, 5.945561], [0.057577, 3.102528, 5.945561]]}}, {"material": "La₀.₅Y₀.₅Al₀.₂₅Lu₀.₇₅O₃", "is_an_ordered_model_of_an_alloy": true, "strains_along_the_cell_vectors_in_the_plane_percent": [0.0, 0.0], "principal_strains_in_the_plane_percent": [0.0, 0.0], "strain_along_the_growth_percent": 1.17, "mean_bonds_A": {"Al–O": 1.979, "Lu–O": 2.196}, "warning": "The spin–orbit shift of a valence edge with Lu 4f in it is r²SCAN's, and is too large. In LaLuO₃ the DFT code gives 0.21 eV in r²SCAN, and 0.04 eV in the hybrid itself.", "mean_B_O_B_angles_degrees": {"in the plane": 142.7, "across the plane": 141.4}, "electronic_permittivity_r2scan": 4.24, "share_of_exact_exchange": 0.236, "orbitals_of_the_edges_r2scan": {"valence": {"O 2p": 0.684, "Lu 5p": 0.007, "Lu 4f": 0.285, "La 5d": 0.008, "Y 4d": 0.01}, "conduction": {"O 2s": 0.007, "O 2p": 0.055, "Lu 5d": 0.252, "La 5d": 0.191, "La 4f": 0.398, "Y 4d": 0.084}}, "gap_eV": {"r²SCAN": 4.399, "HSE06": 5.89, "dielectric-dependent hybrid": 6.489, "that hybrid with spin–orbit coupling": 6.295}, "structure_before_relaxing_A": {"symbols": ["O", "O", "O", "O", "O", "O", "O", "O", "O", "O", "O", "O", "Al", "Lu", "Lu", "Lu", "La", "Y", "La", "Y"], "cell": [[5.701, 0.0, 0.0], [0.0, 5.701, 0.0], [0.0, 0.0, 8.063]], "positions": [[1.282725, 1.567775, -0.201561], [4.133225, 1.282725, 0.201561], [1.567775, 4.418275, -0.201561], [4.418275, 4.133225, 0.201561], [0.28507, 0.0, 2.01575], [2.56543, 2.8505, 2.01575], [1.282725, 1.567775, 4.233061], [4.133225, 1.282725, 3.829939], [1.567775, 4.418275, 4.233061], [4.418275, 4.133225, 3.829939], [-0.28507, 0.0, 6.04725], [3.13557, 2.8505, 6.04725], [0.0, 0.0, 0.0], [2.8505, 2.8505, 0.0], [0.0, 0.0, 4.0315], [2.8505, 2.8505, 4.0315], [2.8505, 0.0, 2.01575], [0.0, 2.8505, 2.01575], [2.8505, 0.0, 6.04725], [0.0, 2.8505, 6.04725]]}, "structure_after_relaxing_A": {"symbols": ["O", "O", "O", "O", "O", "O", "O", "O", "O", "O", "O", "O", "Al", "Lu", "Lu", "Lu", "La", "Y", "La", "Y"], "cell": [[5.701, 0.0, 0.0], [0.0, 5.701, 0.0], [0.106597, -0.17177, 8.15728]], "positions": [[1.130197, 1.484313, 7.738258], [4.15204, 1.10064, 0.422854], [1.655556, 4.42859, 7.734426], [4.6774, 4.044917, 0.419022], [0.582827, 0.275141, 1.893181], [2.115667, 2.996755, 2.031327], [1.121292, 1.705224, 4.77705], [3.93508, 0.95137, 3.614141], [1.872517, 4.57786, 4.543139], [4.686304, 3.824006, 3.38023], [5.22477, -0.446911, 6.264099], [3.69193, 2.532474, 6.125953], [0.0, -0.0, 0.0], [2.8505, 2.8505, -0.0], [0.053298, -0.085885, 4.07864], [2.903798, 2.764615, 4.07864], [2.941145, -0.29499, 1.986897], [-0.037185, 2.509602, 1.846211], [2.866451, 0.12322, 6.170383], [0.143782, 3.019628, 6.311069]]}}], "superlattice": {"thicknesses_A": {"CaHfO₃": 21.8, "La₀.₅Y₀.₅Al₀.₂₅Lu₀.₇₅O₃": 26.5}, "atoms_held": [1, 3, 6, 8, 11, 14, 17, 20, 23, 26, 29, 31, 34, 36, 39, 42, 45, 48, 51, 53, 56, 59, 63, 66, 70, 73, 76, 79, 82, 85, 89, 92, 95, 98, 102, 105, 108, 111, 115, 118], "structure_before_relaxing_A": {"symbols": ["O", "O", "O", "O", "O", "O", "O", "O", "O", "O", "O", "O", "O", "O", "O", "O", "O", "O", "O", "O", "O", "O", "O", "O", "O", "O", "O", "O", "O", "O", "O", "O", "O", "Hf", "Hf", "Hf", "Hf", "Hf", "Hf", "Hf", "Hf", "Hf", "Hf", "Hf", "Ca", "Ca", "Ca", "Ca", "Ca", "Ca", "Ca", "Ca", "Ca", "Ca", "Ca", "O", "O", "O", "O", "O", "O", "O", "O", "O", "O", "O", "O", "O", "O", "O", "O", "O", "O", "O", "O", "O", "O", "O", "O", "O", "O", "O", "O", "O", "O", "O", "O", "O", "O", "O", "O", "O", "O", "O", "Al", "Al", "Al", "Lu", "Lu", "Lu", "Lu", "Lu", "Lu", "Lu", "Lu", "Lu", "Lu", "La", "La", "La", "Y", "Y", "Y", "La", "La", "La", "La", "Y", "Y", "Y"], "cell": [[5.701, 0.0, 0.0], [0.0, 5.701, 0.0], [0.34644, -0.558252, 48.311551]], "positions": [[1.502608, 1.135305, 47.883502], [1.156168, 1.693558, 7.499366], [1.156168, 1.693558, 15.426781], [4.006668, 1.156942, 8.355463], [4.006668, 1.156942, 16.282878], [2.040772, 3.985805, 47.883502], [1.694332, 4.544058, 7.499366], [1.694332, 4.544058, 15.426781], [4.544832, 4.007442, 8.355463], [4.544832, 4.007442, 16.282878], [0.590092, 0.2133, 1.981854], [0.590092, 0.2133, 9.909269], [0.590092, 0.2133, 17.836684], [2.260408, 3.0638, 1.981854], [2.260408, 3.0638, 9.909269], [2.260408, 3.0638, 17.836684], [1.156168, 1.693558, 4.391756], [1.156168, 1.693558, 12.319171], [1.156168, 1.693558, 20.246586], [4.006668, 1.156942, 3.535659], [4.006668, 1.156942, 11.463074], [4.006668, 1.156942, 19.390489], [1.694332, 4.544058, 4.391756], [1.694332, 4.544058, 12.319171], [1.694332, 4.544058, 20.246586], [4.544832, 4.007442, 3.535659], [4.544832, 4.007442, 11.463074], [4.544832, 4.007442, 19.390489], [5.110908, 5.4877, 5.945561], [5.110908, 5.4877, 13.872976], [3.440592, 2.6372, 5.945561], [3.440592, 2.6372, 13.872976], [3.440592, 2.6372, 21.800391], [-0.0, -0.0, 0.0], [5.701, -0.0, 7.927415], [5.701, -0.0, 15.85483], [2.8505, 2.8505, 7.927415], [2.8505, 2.8505, 15.85483], [5.701, -0.0, 3.963707], [5.701, -0.0, 11.891122], [5.701, -0.0, 19.818537], [2.8505, 2.8505, 3.963707], [2.8505, 2.8505, 11.891122], [2.8505, 2.8505, 19.818537], [2.908077, 5.448972, 1.981854], [2.908077, 5.448972, 9.909269], [2.908077, 5.448972, 17.836684], [5.643423, 2.598472, 1.981854], [5.643423, 2.598472, 9.909269], [5.643423, 2.598472, 17.836684], [2.792923, 0.252028, 5.945561], [2.792923, 0.252028, 13.872976], [0.057577, 3.102528, 5.945561], [5.758577, 3.102528, 13.872976], [5.758577, 3.102528, 21.800391], [1.050249, 1.613141, 23.420689], [1.156846, 1.441371, 31.577969], [1.263443, 1.269601, 39.735249], [4.178689, 1.057698, 24.262565], [4.285286, 0.885928, 32.419845], [4.391883, 0.714158, 40.577125], [4.15204, 1.10064, 0.422854], [1.575608, 4.557418, 23.416857], [1.682205, 4.385648, 31.574137], [1.788802, 4.213878, 39.731417], [4.704049, 4.001975, 24.258733], [4.810646, 3.830205, 32.416013], [4.917243, 3.658435, 40.573293], [4.6774, 4.044917, 0.419022], [0.609476, 0.232199, 25.732892], [0.716073, 0.060429, 33.890172], [0.82267, -0.111341, 42.047452], [2.142316, 2.953813, 25.871038], [2.248913, 2.782043, 34.028318], [2.35551, 2.610273, 42.185598], [1.147941, 1.662282, 28.616761], [1.254538, 1.490512, 36.774041], [1.361135, 1.318742, 44.931321], [3.961729, 0.908428, 27.453852], [4.068326, 0.736658, 35.611132], [4.174923, 0.564888, 43.768412], [1.899166, 4.534918, 28.38285], [2.005763, 4.363148, 36.54013], [2.11236, 4.191378, 44.69741], [4.712953, 3.781064, 27.219941], [4.81955, 3.609294, 35.377221], [4.926147, 3.437524, 43.534501], [5.144822, 5.382917, 21.94653], [5.251419, 5.211147, 30.10381], [5.358016, 5.039377, 38.26109], [5.464613, 4.867607, 46.41837], [3.718579, 2.489532, 29.965664], [3.825176, 2.317762, 38.122944], [3.931773, 2.145992, 46.280224], [5.727649, -0.042942, 23.839711], [5.834246, -0.214712, 31.996991], [5.940843, -0.386482, 40.154271], [2.877149, 2.807558, 23.839711], [2.983746, 2.635788, 31.996991], [3.090343, 2.464018, 40.154271], [2.8505, 2.8505, 0.0], [5.780947, -0.128827, 27.918351], [5.887544, -0.300597, 36.075631], [5.994141, -0.472367, 44.232911], [2.930447, 2.721673, 27.918351], [3.037044, 2.549903, 36.075631], [3.143641, 2.378133, 44.232911], [2.967794, 5.363068, 25.826608], [3.074391, 5.191298, 33.983888], [3.180988, 5.019528, 42.141168], [5.690464, 2.46666, 25.685922], [5.797061, 2.29489, 33.843202], [5.903658, 2.12312, 42.000482], [2.786503, 0.252048, 21.852814], [2.8931, 0.080278, 30.010094], [2.999697, -0.091492, 38.167374], [3.106294, -0.263262, 46.324654], [5.871431, 2.976686, 30.15078], [0.277028, 2.804916, 38.30806], [0.383625, 2.633146, 46.46534]]}, "structure_after_relaxing_A": {"symbols": ["O", "O", "O", "O", "O", "O", "O", "O", "O", "O", "O", "O", "O", "O", "O", "O", "O", "O", "O", "O", "O", "O", "O", "O", "O", "O", "O", "O", "O", "O", "O", "O", "O", "Hf", "Hf", "Hf", "Hf", "Hf", "Hf", "Hf", "Hf", "Hf", "Hf", "Hf", "Ca", "Ca", "Ca", "Ca", "Ca", "Ca", "Ca", "Ca", "Ca", "Ca", "Ca", "O", "O", "O", "O", "O", "O", "O", "O", "O", "O", "O", "O", "O", "O", "O", "O", "O", "O", "O", "O", "O", "O", "O", "O", "O", "O", "O", "O", "O", "O", "O", "O", "O", "O", "O", "O", "O", "O", "O", "Al", "Al", "Al", "Lu", "Lu", "Lu", "Lu", "Lu", "Lu", "Lu", "Lu", "Lu", "Lu", "La", "La", "La", "Y", "Y", "Y", "La", "La", "La", "La", "Y", "Y", "Y"], "cell": [[5.701, 0.0, 0.0], [0.0, 5.701, 0.0], [0.34644, -0.558252, 48.311551]], "positions": [[1.380218, 1.097992, 47.762159], [1.156168, 1.693558, 7.499366], [1.15456, 1.694916, 15.429053], [4.006668, 1.156942, 8.355463], [4.010207, 1.161117, 16.292949], [1.905627, 3.939032, 47.755678], [1.694332, 4.544058, 7.499366], [1.699435, 4.550516, 15.439311], [4.544832, 4.007442, 8.355463], [4.543979, 4.007988, 16.28418], [0.5768, 0.249777, 1.990113], [0.590092, 0.2133, 9.909269], [0.582638, 0.219369, 17.852907], [2.222979, 3.129444, 2.071852], [2.260408, 3.0638, 9.909269], [2.248348, 3.051897, 17.824355], [1.151688, 1.710374, 4.418176], [1.156168, 1.693558, 12.319171], [1.169853, 1.67378, 20.282483], [4.006779, 1.177076, 3.563065], [4.006668, 1.156942, 11.463074], [3.986155, 1.119697, 19.422394], [1.696755, 4.577844, 4.42643], [1.694332, 4.544058, 12.319171], [1.70133, 4.535288, 20.221353], [4.548965, 4.026055, 3.581868], [4.544832, 4.007442, 11.463074], [4.520128, 4.022991, 19.373597], [5.103637, 5.50007, 5.960273], [5.110908, 5.4877, 13.872976], [3.449528, 2.641147, 5.970711], [3.440592, 2.6372, 13.872976], [3.447365, 2.674869, 21.746595], [-0.08391, -0.026487, 0.032021], [5.701, 0.0, 7.927415], [5.701927, 0.000378, 15.860389], [2.8505, 2.8505, 7.927415], [2.852173, 2.847753, 15.845866], [5.698733, 0.016213, 3.986311], [5.701, 0.0, 11.891122], [5.692115, -0.01253, 19.851305], [2.846367, 2.866151, 3.987678], [2.8505, 2.8505, 11.891122], [2.851129, 2.831281, 19.794022], [2.869535, 5.444592, 2.086609], [2.908077, 5.448972, 9.909269], [2.903971, 5.435, 17.823955], [5.682105, 2.621012, 2.064965], [5.643423, 2.598472, 9.909269], [5.645863, 2.598641, 17.828328], [2.792912, 0.267263, 5.966415], [2.792923, 0.252028, 13.872976], [0.050994, 3.115645, 5.959665], [5.758577, 3.102528, 13.872976], [5.754549, 3.09362, 21.987101], [1.123136, 1.551301, 23.431836], [1.156846, 1.441371, 31.577969], [1.256277, 1.264353, 39.737384], [4.197025, 1.073199, 24.208583], [4.285286, 0.885928, 32.419845], [4.374856, 0.691012, 40.558096], [3.860658, 0.934882, 0.388973], [1.612152, 4.584675, 23.463989], [1.682205, 4.385648, 31.574137], [1.789033, 4.203082, 39.724511], [4.695047, 4.048128, 24.196652], [4.810646, 3.830205, 32.416013], [4.920117, 3.638177, 40.537631], [4.69167, 3.897175, 0.45375], [0.572309, 0.24561, 25.750325], [0.716073, 0.060429, 33.890172], [0.787994, -0.144991, 42.011663], [2.155861, 2.969177, 25.86029], [2.248913, 2.782043, 34.028318], [2.36404, 2.597112, 42.165655], [1.141505, 1.611458, 28.605209], [1.254538, 1.490512, 36.774041], [1.35935, 1.209575, 44.829187], [3.840974, 0.791817, 27.561372], [4.068326, 0.736658, 35.611132], [4.068588, 0.434296, 43.811589], [1.764229, 4.402098, 28.50892], [2.005763, 4.363148, 36.54013], [1.949188, 4.005291, 44.782316], [4.690775, 3.744687, 27.158875], [4.81955, 3.609294, 35.377221], [4.905685, 3.359512, 43.464311], [5.217054, 5.496715, 21.872686], [5.22329, 5.214918, 30.114032], [5.358016, 5.039377, 38.26109], [5.365744, 4.801035, 46.310574], [3.730319, 2.500161, 29.959759], [3.825176, 2.317762, 38.122944], [3.964919, 2.09279, 46.258897], [5.76743, -0.035062, 23.848413], [5.834246, -0.214712, 31.996991], [5.928322, -0.404588, 40.131581], [2.871372, 2.806199, 23.823106], [2.983746, 2.635788, 31.996991], [3.097445, 2.451516, 40.138002], [2.869747, 2.840105, 0.039389], [5.756183, -0.136492, 27.933555], [5.887544, -0.300597, 36.075631], [5.954997, -0.535076, 44.170545], [2.925003, 2.703038, 27.928835], [3.037044, 2.549903, 36.075631], [3.157892, 2.334737, 44.225784], [2.976495, 5.365611, 25.801364], [3.074391, 5.191298, 33.983888], [3.15784, 4.99309, 42.094484], [5.72154, 2.50948, 25.619665], [5.797061, 2.29489, 33.843202], [5.934606, 2.105415, 41.946294], [2.812146, 0.182085, 21.911558], [2.882883, 0.070327, 30.007014], [2.999697, -0.091492, 38.167374], [3.058151, -0.272983, 46.273969], [5.903951, 2.996219, 30.128561], [0.277028, 2.804916, 38.30806], [0.441393, 2.594712, 46.330747]]}}, "run_times": ["r²SCAN relaxation of a strained layer in the DFT code, 4 runs (20 atoms): 60 to 185 s each on 16 vCPUs (AMD EPYC).", "r²SCAN bands and permittivity of a strained layer in the DFT code, 2 runs (20 atoms): 101 to 219 s each on 16 vCPUs (AMD EPYC, Intel Xeon).", "r²SCAN, HSE06, dielectric-dependent hybrid and spin–orbit levels of a strained layer in the DFT code, 2 runs (20 atoms): 208 to 289 s each on 16 vCPUs (AMD EPYC, Intel Xeon).", "r²SCAN relaxation of the superlattice (120 atoms): 585 s on 16 vCPUs (Intel Xeon)."]}